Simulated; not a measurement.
{"material": "amorphous Si₄₆Te₃₁S₂₃", "nominal_atomic_percent": {"S": 23.0, "Si": 46.0, "Te": 31.0}, "how_its_cells_were_made": "A learned potential (a NEP) cooled 6 melts of about 100 atoms (starting temperature 1200 K) at 0.7 K/ps, under 0.3 GPa, and another, PET-MAD, annealed them. VASP, in r²SCAN+rVV10 without spin, then relaxed each glass's atoms and volume at 0 K. The melts were cooled under a load, which was chosen to bring six trial glasses near their measured densities. So fast a quench leaves more disorder than a real glass has, and the composition may really crystallise or unmix.", "cell": "Number 6 of 6. One cell's values scatter about the glass's.", "atoms_in_the_cell": {"S": 23, "Si": 46, "Te": 31}, "structure": {"method": "A learned potential's quench, last relaxed in r²SCAN+rVV10 by our DFT code.", "cubic_cell_side_angstrom": 14.236, "positions_angstrom": {"S": [[8.39, 2.09, 13.52], [0.03, 13.82, 1.25], [13.15, 0.65, 6.79], [4.92, 7.07, 4.17], [10.41, 13.37, 13.58], [10.57, 7.49, 10.17], [6.51, 14.08, 5.54], [5.12, 0.95, 10.22], [9.03, 6.78, 7.1], [5.26, 11.95, 11.42], [7.54, 2.18, 7.93], [9.85, 0.32, 6.58], [13.06, 5.17, 14.06], [3.28, 5.16, 1.08], [3.6, 4.9, 11.78], [5.75, 5.56, 7.38], [1.64, 1.72, 11.27], [1.0, 7.92, 14.04], [10.95, 3.38, 7.95], [3.54, 12.58, 8.38], [9.59, 11.1, 6.18], [10.56, 4.08, 11.48], [12.16, 8.65, 12.94]], "Si": [[7.55, 9.19, 1.6], [2.32, 11.49, 9.85], [10.38, 1.26, 13.74], [2.28, 4.62, 13.43], [11.84, 9.22, 4.06], [9.42, 2.4, 6.88], [5.53, 1.73, 5.55], [9.67, 12.31, 1.13], [3.49, 0.69, 11.62], [7.82, 0.19, 7.2], [5.24, 13.12, 9.65], [6.25, 8.38, 5.21], [6.94, 7.3, 7.19], [0.19, 10.43, 9.16], [13.54, 12.56, 2.83], [4.48, 11.26, 3.53], [0.75, 8.58, 10.49], [14.23, 9.11, 12.6], [4.28, 10.26, 0.38], [4.99, 5.28, 5.37], [13.23, 3.07, 13.6], [5.26, 4.1, 12.84], [6.04, 11.09, 1.78], [2.98, 13.16, 3.33], [6.65, 7.26, 0.42], [9.82, 10.55, 4.01], [0.51, 6.07, 13.1], [10.74, 9.88, 7.5], [5.42, 5.19, 0.74], [13.32, 5.86, 4.68], [8.77, 4.03, 12.66], [12.51, 8.88, 6.31], [2.61, 5.01, 5.5], [2.33, 2.65, 5.5], [11.6, 2.3, 12.06], [9.37, 8.29, 8.59], [12.51, 1.92, 8.43], [1.28, 2.46, 13.31], [3.21, 12.58, 11.77], [0.1, 2.36, 6.19], [6.53, 3.67, 4.59], [9.7, 9.93, 0.73], [2.61, 11.78, 13.83], [10.89, 9.25, 11.35], [2.42, 1.65, 0.91], [2.18, 13.55, 1.12]], "Te": [[5.21, 10.57, 5.85], [6.99, 8.74, 9.26], [11.87, 0.48, 10.36], [0.14, 11.5, 13.2], [8.35, 8.16, 3.82], [3.15, 9.1, 10.04], [7.33, 13.25, 1.6], [0.05, 6.19, 10.59], [11.07, 13.18, 3.24], [12.91, 3.39, 4.4], [8.93, 6.21, 14.0], [3.8, 1.47, 3.65], [13.55, 10.08, 2.4], [11.78, 2.26, 1.31], [11.83, 11.08, 9.62], [7.56, 12.62, 8.87], [9.06, 3.79, 4.82], [2.25, 5.98, 7.7], [4.66, 1.59, 13.74], [11.73, 6.9, 3.01], [0.27, 3.47, 8.45], [5.07, 8.43, 13.01], [12.59, 6.5, 7.02], [1.34, 6.46, 3.83], [8.87, 10.21, 12.46], [3.92, 2.27, 7.41], [6.9, 4.27, 11.01], [6.73, 3.45, 2.06], [0.9, 13.2, 4.75], [3.04, 9.48, 2.46], [0.4, 10.17, 6.7]]}}, "density": {"method": "The volume that VASP's r²SCAN+rVV10 gave after the learned potential's quench.", "known_error": "It was about 4% under the measured density in 32 chalcogenide glasses and films.", "g_per_cm3": 3.44}, "thermal_conductivity": {"method": "Calculated by the harmonic theory of Allen and Feldman, in r²SCAN+rVV10 without spin, by our plane-wave PAW DFT code. That relaxed the cell's atoms again at its volume, to 0.003 eV/Å, and found its force constants by perturbation theory, at 300 eV and Γ. They were interpolated to 4×4×4 wavevectors, with the long-ranged forces of the Born charges. A mode's diffusivity sums its couplings to the others by the heat flux, and we gave that sum's delta function a Gaussian's standard deviation of 0.62 meV, which is four spacings of the lower half of the modes. The modes have Bose–Einstein statistics, and the structure is frozen at every temperature. Anharmonicity, the long free paths of sound waves, any electrons' heat and a film's interfaces are left out.", "known_error": "It usually reads low, and it failed its check on changes. For about 35 chalcogenide glasses and films at room temperature, it gave a median of about 0.75 of the measured value, and 0.6 to 1.15 for eight in ten. Most bulk selenides read about 0.7, as did Ge₂Sb₂Te₅, the best-measured film, while one laboratory's films and two Te-rich glasses mostly read high. It followed the changes among bulk Ge–Ga–Se glasses, but among like tellurides it did worse than assuming none. Other temperatures are unchecked, and many such glasses soften or crystallise below 600 K.", "at_300_k_w_per_m_k": 0.184, "along_x_y_and_z_at_300_k_w_per_m_k": [0.218, 0.184, 0.15], "by_temperature_w_per_m_k": {"100 K": 0.149, "150 K": 0.166, "200 K": 0.175, "250 K": 0.181, "300 K": 0.184, "400 K": 0.188, "500 K": 0.19, "600 K": 0.191}}, "dielectric_response": {"method": "Perturbation theory in r²SCAN+rVV10 by our DFT code, on one shifted k-point, with the ions' part from the harmonic modes at Γ. One soft mode can dominate that part in a cell.", "known_error": "These weren't checked against measurements, and defect levels in a quenched cell's gap can inflate them. In 99 chalcogenide cells the electronic constant was a median 6% above that of a method in VASP, and the static one 9%.", "electronic_dielectric_constant": 8.17, "static_dielectric_constant": 10.6, "mean_born_charges_e": {"S": -1.69, "Si": 1.54, "Te": -1.03}}, "run_times": ["r²SCAN+rVV10 relaxation, perturbation theory with a field and Allen–Feldman sums in our DFT code (100 atoms): 610 s on 16 vCPUs (AMD EPYC)."]}